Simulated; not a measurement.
{"formula": "Ni3V2O8", "space_group": "Cmce", "property": "the elastic constants, and the bulk, shear and Young's moduli", "method": {"name": "small strains, starting from the crystal as relaxed in PBE+U (U = 6.2 eV on Ni and 2.4 eV on V)", "program": "our DFT code", "run_in": "PBE+U", "as_run": ["Our DFT code strained the relaxed crystal, in PBE+U."], "in_general": "The cell is strained slightly along each independent direction, its atoms are relaxed, and the elastic constants are read from the stresses, in the ground state's own method and magnetic order. The moduli are Hill's means for a dense polycrystal at 0 K. They say how a perfect crystal gives at first, and nothing of when it yields or breaks. Our DFT code, VASP or ABINIT gives the forces and stresses, and our own scripts fit the constants to them. Outside our DFT code they also relax the atoms, and they correct VASP's stress for its cutoff."}, "notes": ["Our DFT code strained the relaxed crystal, in PBE+U."], "values": {"bulk_modulus_in_GPa": 122, "shear_modulus_in_GPa": 61, "Young's_modulus_in_GPa": 156}, "structure": {"cell": {"a": 6.037, "b": 11.561, "c": 8.372}, "sites": [["Ni", "4a", 0, 0, 0], ["Ni", "8e", 0.25, 0.131, 0.25], ["V", "8f", 0, 0.1232, 0.619], ["O", "8f", 0, -0.0006, 0.2455], ["O", "8f", 0, 0.2496, 0.2272], ["O", "16g", 0.2303, 0.1182, 0.5005]], "relaxed_in": "PBE+U (U = 6.2 eV on Ni and 2.4 eV on V)", "starting_structure": "a measured one from the Crystallography Open Database"}, "notes_on_the_results": {"notes": ["Elastic constants in GPa (atoms relaxed under strains of about 1%, x along a and y in the plane of a and b, averaged over magnetic domains): C₁₁ = 193, C₁₂ = 77.8, C₁₃ = 80.1, C₂₂ = 219, C₂₃ = 84.4, C₃₃ = 204, C₄₄ = 57.5, C₅₅ = 65.7, C₆₆ = 56.7.", "A polycrystal, by Hill's mean: bulk modulus 122 GPa, shear modulus 60.7 GPa, Young's modulus 156 GPa, Poisson's ratio 0.29."]}, "run_times": {"this_calculation": ["Our DFT code, PBE+U relaxation in a fixed cell for the elastic constants, 9 runs (26 atoms, 72 k-points, spin-polarised): from 29 s to 65 s (both of those: 5 steps) on 16 vCPUs, summing to 6.4 min."]}}